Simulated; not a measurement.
{"formula": "Rb2CuVS4", "space_group": "Fddd", "property": "electric field gradients and quadrupole couplings", "method": {"name": "r²SCAN+rVV10", "program": "dft", "known_error": "In our tests on 74 crystals, 83 quadrupole couplings of various elements lay typically 10% from the measured ones, and within 25% four times in five, though small ones can be far off."}, "notes": ["The gradients are for atoms at rest. Vzz is the tensor's principal value of largest size. A coupling is the size of eQVzz/h, for the isotope's tabulated quadrupole moment Q (Stone, IAEA, INDC(NDS)-0833, 2021).", "The remaining notes are on the crystal's structure and ground state.", "r²SCAN+rVV10 puts Cu's and Ag's filled d levels too high, so such a compound's gap is typically 0.6 to 1.1 eV too narrow, and can close."], "caution": "Some of these results are doubtful; see the notes after them.", "values": {"sites": {"Rb": {"Vzz_1e21_V_per_m2": -0.91, "asymmetry": 0.92, "isotope": "87Rb", "quadrupole_coupling_size_MHz": 2.94, "highest_NQR_line_MHz": 1.67}, "Cu": {"Vzz_1e21_V_per_m2": -1.56, "asymmetry": 0.45, "Vzz_axis": "along a", "isotope": "63Cu", "quadrupole_coupling_size_MHz": 8.31, "highest_NQR_line_MHz": 4.3}, "V": {"Vzz_1e21_V_per_m2": 1.09, "asymmetry": 0.88, "isotope": "51V", "quadrupole_coupling_size_MHz": 1.37, "highest_NQR_line_MHz": 0.27}, "S": {"Vzz_1e21_V_per_m2": -3.39, "asymmetry": 0.92, "isotope": "33S", "quadrupole_coupling_size_MHz": 5.69, "highest_NQR_line_MHz": 3.22}}}, "structure": {"origin_choice": 2, "cell": {"a": 5.405, "b": 13.221, "c": 23.186}, "sites": [["Rb", "16g", 0.125, 0.125, 0.4462], ["Cu", "8a", 0.125, 0.125, 0.125], ["V", "8b", 0.125, 0.125, 0.625], ["S", "32h", 0.1073, 0.2801, 0.9286]], "relaxed_in": "r²SCAN+rVV10", "starting_structure": "a measured one from the Crystallography Open Database"}, "ground_state": {"method": "r²SCAN+rVV10", "program": "dft", "energy_above_hull_meV_per_atom": 0, "magnetic_order": "none"}, "notes_on_the_results": {"notes": ["By Löwdin's projections, Cu's d orbitals hold 9.68 electrons, and dxy + dx²−y² − (dxz + dyz)/2 − dz² is +0.03, with z along the axis of Vzz. These counts move charge from anions to cations, so they compare only between sites with like neighbours, and to about 0.03 electron. A positive imbalance makes Vzz more positive, but uneven p orbitals, which aren't counted, often outweigh it.", "Where the asymmetry is near 1, Vzz's sign and axis say little."]}, "run_times": {"this_property": ["r²SCAN+rVV10 single point with electric field gradients (16 atoms, 160 k-points): 21 s on 16 vCPUs (AMD EPYC).", "r²SCAN+rVV10 single point (16 atoms, 160 k-points): 21 s on 16 vCPUs (AMD EPYC).", "Together these used 11 vCPU-minutes."]}}